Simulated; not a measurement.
{"formula": "FrCoFeF6", "space_group": "Imma", "property": "orbital make-up of the electronic states", "method": {"name": "r²SCAN+U (U = 2.3 eV on Co and 2.5 eV on Fe), with Löwdin's projections of the states", "program": "our DFT code", "known_error": "In our tests on eleven compounds of Cr to Ni, VASP's U, which acts on other orbitals than our DFT code's, gave the d states 1 to 9 points more of the valence edge, in one made the lowest empty state another band's, and moved the d states' centre up by up to 0.4 eV and the anion's p down by up to 0.6 in the five where those were compared, while another choice of orbitals often changes a share by 10 to 60% of itself."}, "notes": ["Our DFT code projects the states on free atoms' orbitals, made orthogonal by Löwdin's method, and our own script averages over energy, so counts and shares are approximate.", "A shell's centre is the mean energy of the middle 80% of its filled states, over all its element's atoms, and its marks are the means around their 10% and 90% points. Its count includes its share of the bonds, so a formally empty shell has one too.", "What a shell has below the lowest energy that is counted, as in the 2s bands of N, O and F, is left out, so its count can be short.", "Energies are from the valence-band top, and states are counted down to −12 eV. A shell may have gaps between its marks, so its centre is a mean and needn't be a level. Weight in a distant band can pull a mark far out, and the centre too.", "The U lowers the filled states of the shell that it acts on and raises the empty ones, so these figures depend on its size.", "The shares of the highest filled and the lowest empty state are means over any states that are degenerate with them. Those within 0.3 eV can differ, since a flatter band nearby can outweigh that state.", "The rest of the states lies in shells that aren't named, such as most elements' outer s, or in no orbital, as between the atoms. Most metals' empty p shells aren't projected on, so their neighbours' counts and shares take in part of that weight.", "The values leave out spin–orbit coupling.", "The remaining notes are on the crystal's structure and ground state.", "Nearly all the compounds of Fr from which the hull is built are copies of like elements' compounds, so a missing competing phase is likelier than usual.", "In our tests on five chlorides and bromides, the gap in r²SCAN with a U was up to 1.5 eV too narrow. We have tested no fluoride, whose gap may be several eV too narrow.", "r²SCAN+U can choose the wrong magnetic order, or give one to a crystal that really has none."], "caution": "The crystal's structure or ground state is in some doubt; see the notes after the results.", "structure": {"cell": {"a": 7.374, "b": 7.425, "c": 10.572}, "sites": [["Fr", "4e", 0, 0.25, 0.6182], ["Co", "4c", 0.25, 0.25, 0.25], ["Fe", "4a", 0, 0, 0], ["F", "4e", 0, 0.25, 0.3218], ["F", "4e", 0, 0.25, 0.9356], ["F", "16j", 0.1864, 0.0542, 0.1209]], "relaxed_in": "r²SCAN+U (U = 2.3 eV on Co and 2.5 eV on Fe)", "starting_structure": "a guess, made by putting other elements into another crystal's structure, with its cell estimated from like compounds, by learned potentials and a fit to DFT's volumes"}, "values": {"filled_shells": {"Co 3d": {"electrons_per_atom": 7.1, "centre_eV": -2.16, "lower_mark_eV": -5.5, "upper_mark_eV": -0.2}, "Fe 3d": {"electrons_per_atom": 5.5, "centre_eV": -7.04, "lower_mark_eV": -8.4, "upper_mark_eV": -3.1}, "F 2p": {"electrons_per_atom": 5.7, "centre_eV": -4.24, "lower_mark_eV": -6.3, "upper_mark_eV": -2.7}}, "shares_within_0.3_eV_of_the_valence_band_top_percent": {"Co 3d": 87, "F 2p": 12, "the rest": 1}, "shares_within_0.3_eV_of_the_conduction_band_bottom_percent": {"Fe 3d": 92, "F 2p": 7, "the rest": 1}, "shares_of_the_highest_filled_state_percent": {"Co 3d": 83, "F 2p": 16, "Fe 3d": 1}, "shares_of_the_lowest_empty_state_percent": {"Fe 3d": 94, "F 2p": 6}, "other_spins_edge_below_the_valence_band_top_eV": 0.48, "other_spins_edge_above_the_conduction_band_bottom_eV": 2.04, "top_and_bottom_have_opposite_spins": true}, "ground_state": {"method": "r²SCAN+U", "program": "our DFT code", "energy_above_hull_meV_per_atom": 0, "magnetic_order": "ferrimagnetic"}, "notes_on_the_results": {"notes": ["The remaining notes are on the crystal's structure and ground state.", "The electrons with a U may settle in several states, and this is the lowest that a search found in this cell."]}, "run_times": {"this_property": ["Our DFT code, r²SCAN+U single point with density of states (18 atoms, 5×5×5 k-mesh, 11×11×11 k-mesh for the density of states, spin-polarised): 2.5 min on 16 vCPUs (Intel Xeon)."]}}